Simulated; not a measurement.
{"material": "amorphous Sb₃₀Ge₂₆Se₄₄", "family": "selector and phase-change alloys", "design": {"base": "Se", "second": "Sb", "second_percent": 30, "third": "Ge", "third_percent": 26, "fourth": null, "fourth_percent": 0}, "nominal_atomic_percent": {"Ge": 26.0, "Sb": 30.0, "Se": 44.0}, "method": "One cell of this glass, which learned potentials quenched from the melt and DFT then relaxed. One cell's values scatter about the glass's. The melts were cooled under a load, which was chosen to bring six trial glasses near their measured densities. So fast a quench leaves more disorder than a real glass has, and the composition may really crystallise or unmix. VASP then calculated the cells in r²SCAN+rVV10 at one k-point, without spin. A cell counts as relaxed if no force is over 0.15 eV/Å. A learned potential proposes how the ions follow a strain or a field, and directions in which it slides are pinned. That can leave one cell's modulus a fifth too high. The moduli are Voigt's averages, an upper bound. Neighbours are counted within 0.4 Å of the sum of their covalent radii but not across four-membered rings, and their means are over the atoms. The mean bond length averages each kind of bond's median. The formation energy is from the elements' crystals and molecules, whose runs had their own cutoff and k-meshes, with no correction. The electrons' responses are plain r²SCAN's. The spectrum is of independent electrons on a finer mesh, with the empty bands raised by HSE06's shift. Tauc's line is fitted where α is 100,000 to 400,000 per cm. The index is at 1550 nm, from that spectrum alone. The index leaves out the defects' absorption, below the Tauc gap or under 0.25 eV in r²SCAN. A nearly gapless cell's index can be a fifth from the others'.", "check_against_measurements": {"summary": "Against measurements on chalcogenide films and glasses, this method's mean error, and its root-mean-square error in a change, were: density 3% low and 4% (32 cases, and 1 with no value); Young's modulus 14% low and 20% (32 cases); index 7% high and 11% (18 cases); dielectric constant κ 4% high and 24% (8 cases, and 2 with no value); Tauc gap 22% low and 29% (27 cases). Over amorphous materials of all sorts, they were 1% high and 2% for 50 bond lengths, and 1% high and 13% for 53 coordination numbers. Between like materials the Tauc gap did no better than predicting no change. There were too few cases to judge dielectric constant κ. No formation energy or thermal conductivity was compared.", "properties": {"density": {"bar": "met", "least_change_taken_as_resolved": "10%"}, "Young's modulus": {"bar": "missed, with an error in a change of 20%, against a bar of 13% and 44% for predicting no change", "least_change_taken_as_resolved": "22%"}, "refractive index": {"bar": "missed, with an error in a change of 11%, against a bar of 3.5% and 22% for predicting no change", "least_change_taken_as_resolved": "13%"}, "mean bond length": {"bar": "missed, with an error in a change of 2.7% among films, against a bar of 2% and 22% for predicting no change", "least_change_taken_as_resolved": "4%"}, "mean coordination number": {"bar": "missed, with an error in a change of 13% (15% among films), against a bar of 10% and 69% for predicting no change", "least_change_taken_as_resolved": "17%"}}, "failed": {"Tauc gap, between like materials": "an error in a change of 29%, against a bar of 9% and 24% for predicting no change"}}, "atoms_in_the_cell": {"Ge": 26, "Sb": 30, "Se": 44}, "density_g_per_cm3": 5.152, "youngs_modulus_gpa": 29.534, "mean_coordination": 2.9, "mean_bond_length_angstrom": 2.59, "formation_energy_ev_per_atom": -0.082, "static_dielectric_constant": 24.748, "refractive_index": 4.046, "tauc_gap_ev": 0.588, "bulk_modulus_gpa": 23.394, "shear_modulus_gpa": 11.451, "electronic_dielectric_constant": 13.733, "hse06_gap_between_levels_at_gamma_ev": 1.081, "failures": [], "structure_from_the_learned_potential": {"cubic_cell_side_angstrom": 14.202, "positions_angstrom": {"Ge": [[1.339, 1.495, 5.723], [11.15, 14.154, 2.554], [13.455, 12.492, 9.733], [8.924, 6.645, 8.785], [3.649, 4.118, 11.709], [9.096, 0.776, 3.806], [11.997, 4.986, 7.389], [12.716, 12.382, 7.369], [8.659, 1.5, 11.94], [1.257, 10.445, 2.79], [2.152, 4.035, 13.697], [3.69, 10.59, 5.999], [8.436, 11.669, 0.529], [14.068, 7.376, 4.988], [11.676, 13.83, 12.838], [13.262, 1.946, 6.357], [1.106, 7.151, 1.314], [5.113, 7.324, 8.98], [4.836, 6.317, 11.21], [11.694, 8.651, 8.602], [9.997, 13.582, 0.436], [10.182, 3.006, 0.871], [4.101, 3.438, 7.914], [0.131, 12.417, 3.769], [10.558, 7.05, 2.966], [3.101, 0.698, 12.751]], "Sb": [[11.217, 1.15, 9.08], [10.777, 6.313, 13.815], [6.602, 9.081, 13.698], [7.296, 3.591, 10.957], [6.635, 3.373, 2.278], [5.62, 9.852, 9.693], [4.543, 6.898, 3.844], [5.825, 0.289, 5.282], [1.561, 6.814, 10.349], [13.761, 8.914, 11.136], [8.138, 10.303, 8.363], [2.126, 8.797, 4.703], [11.392, 11.694, 11.236], [0.712, 1.913, 12.545], [7.039, 11.815, 6.124], [9.283, 12.724, 9.511], [1.275, 0.618, 3.193], [7.601, 10.11, 2.58], [3.164, 4.256, 3.657], [2.369, 13.79, 7.286], [6.974, 6.264, 2.224], [1.042, 0.284, 9.964], [6.028, 12.84, 14.197], [9.439, 3.092, 7.754], [11.239, 2.048, 11.823], [13.621, 9.228, 1.241], [3.108, 10.566, 0.898], [13.079, 1.706, 1.924], [13.983, 13.921, 0.004], [3.753, 7.703, 1.128]], "Se": [[4.479, 0.945, 7.917], [9.631, 8.429, 10.191], [5.548, 3.279, 4.618], [9.686, 4.708, 10.03], [12.08, 12.016, 2.979], [7.633, 13.611, 11.362], [9.145, 3.162, 3.255], [10.395, 7.078, 6.955], [8.481, 0.771, 6.127], [11.8, 0.04, 6.111], [12.035, 8.45, 4.236], [3.517, 14.187, 0.73], [3.909, 11.236, 8.292], [7.056, 0.017, 2.853], [3.48, 12.738, 4.851], [8.764, 4.682, 13.926], [2.878, 13.086, 11.248], [0.572, 5.749, 3.278], [0.304, 11.557, 6.029], [5.099, 10.956, 12.628], [8.626, 6.541, 4.24], [5.268, 11.544, 2.265], [11.003, 10.718, 7.238], [8.928, 11.403, 4.438], [12.105, 3.668, 5.227], [11.795, 5.334, 1.8], [6.91, 6.979, 12.171], [13.383, 2.56, 8.679], [13.962, 6.437, 7.152], [2.425, 3.437, 9.809], [0.665, 10.153, 13.287], [6.837, 6.232, 7.69], [8.843, 10.208, 12.879], [3.268, 7.95, 11.935], [3.923, 4.561, 1.007], [0.476, 5.775, 13.654], [5.778, 9.618, 5.428], [5.036, 2.261, 12.313], [9.945, 8.341, 1.056], [8.387, 1.22, 0.136], [0.609, 10.529, 9.462], [2.946, 7.174, 8.025], [7.237, 2.181, 8.782], [2.135, 3.662, 6.323]]}}, "structure_relaxed_by_dft": {"cubic_cell_side_angstrom": 14.27, "positions_angstrom": {"Ge": [[1.296, 1.459, 5.694], [11.177, 14.218, 2.581], [13.472, 12.601, 9.769], [8.968, 6.655, 8.851], [3.608, 4.07, 11.863], [9.131, 0.838, 3.785], [12.165, 5.016, 7.524], [12.745, 12.448, 7.4], [8.722, 1.493, 11.981], [1.247, 10.523, 2.792], [2.177, 3.849, 13.971], [3.621, 10.583, 6.135], [8.416, 11.757, 0.535], [14.188, 7.416, 5.008], [11.662, 13.827, 12.895], [13.307, 1.922, 6.436], [1.136, 7.131, 1.361], [5.179, 7.3, 9.073], [4.846, 6.25, 11.293], [11.729, 8.71, 8.663], [10.009, 13.647, 0.455], [10.301, 3.057, 0.825], [4.04, 3.479, 7.917], [0.039, 12.459, 3.775], [10.627, 7.082, 3.029], [3.099, 0.661, 12.796]], "Sb": [[11.215, 1.125, 9.151], [10.776, 6.494, 13.894], [6.689, 9.112, 13.743], [7.293, 3.564, 11.037], [6.76, 3.406, 2.267], [5.684, 9.854, 9.738], [4.665, 6.92, 3.852], [5.835, 0.483, 5.246], [1.564, 6.9, 10.212], [13.81, 8.937, 11.244], [8.127, 10.275, 8.287], [2.165, 8.83, 4.649], [11.423, 11.717, 11.265], [0.646, 1.787, 12.489], [6.939, 11.937, 6.201], [9.321, 12.687, 9.475], [1.234, 0.535, 3.167], [7.451, 10.289, 2.62], [3.331, 4.341, 3.509], [2.405, 13.808, 7.212], [7.059, 6.302, 2.27], [1.084, 0.267, 10.01], [6.077, 12.973, 14.151], [9.433, 3.117, 7.849], [11.327, 2.011, 11.895], [13.713, 9.217, 1.229], [3.146, 10.699, 0.914], [13.162, 1.645, 1.886], [14.022, 13.887, 14.211], [3.78, 7.771, 1.16]], "Se": [[4.488, 0.971, 7.888], [9.635, 8.455, 10.236], [5.697, 3.363, 4.651], [9.705, 4.718, 10.092], [12.051, 12.058, 3.013], [7.743, 13.649, 11.407], [9.267, 3.232, 3.226], [10.502, 7.044, 7.053], [8.456, 0.8, 6.097], [11.785, 0.05, 6.18], [12.133, 8.5, 4.257], [3.478, 0.15, 0.753], [3.91, 11.221, 8.45], [7.068, 0.141, 2.834], [3.474, 12.727, 4.951], [8.863, 4.703, 13.889], [2.922, 13.103, 11.293], [0.613, 5.745, 3.347], [0.293, 11.693, 6.063], [5.242, 11.02, 12.661], [8.708, 6.563, 4.316], [5.229, 11.83, 2.237], [11.019, 10.793, 7.283], [8.826, 11.515, 4.474], [12.187, 3.706, 5.353], [11.879, 5.445, 1.751], [6.966, 7.052, 12.161], [13.427, 2.485, 8.786], [14.108, 6.518, 7.19], [2.417, 3.492, 9.883], [0.643, 10.182, 13.319], [6.901, 6.222, 7.74], [8.969, 10.237, 13.02], [3.205, 7.867, 11.972], [4.178, 4.675, 0.975], [0.525, 5.707, 13.825], [5.757, 9.701, 5.507], [5.088, 2.21, 12.313], [9.929, 8.421, 1.192], [8.454, 1.264, 0.118], [0.564, 10.592, 9.573], [3.069, 7.264, 7.974], [7.247, 2.158, 8.849], [2.108, 3.621, 6.273]]}}, "run_times": ["melt and quench on a learned NEP in LAMMPS, and an anneal on PET-MAD-S 1.6, 6 runs (100 atoms): 958 to 1,286 s each on 4 vCPUs (AMD EPYC).", "r²SCAN+rVV10 relaxation in VASP, 6 runs (100 atoms): 421 to 1,920 s each on 16 vCPUs (AMD EPYC, Intel Xeon).", "r²SCAN response to a field in VASP, 3 runs (100 atoms): 2,240 to 2,737 s each on 16 vCPUs (AMD EPYC).", "r²SCAN+rVV10 force constants in VASP, 3 runs (100 atoms): 397 to 883 s each on 16 vCPUs (AMD EPYC, Intel Xeon).", "r²SCAN+rVV10 elastic constants in VASP, 6 runs (100 atoms): 606 to 1,322 s each on 16 vCPUs (AMD EPYC, Intel Xeon).", "HSE06 levels in VASP, 4 runs (100 atoms): 214 to 328 s each on 16 vCPUs (AMD EPYC).", "r²SCAN optical spectrum in VASP, 4 runs (100 atoms): 341 to 682 s each on 16 vCPUs (AMD EPYC, Intel Xeon).", "r²SCAN response to a field in VASP, with no result: 152 s on 16 vCPUs (AMD EPYC)."]}